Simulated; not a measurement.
{"material": "amorphous La₆₄Mg₂₉Si₇ oxide", "nominal_atomic_percent": {"La": 26.78, "Mg": 12.13, "O": 58.16, "Si": 2.93}, "how_its_cells_were_made": "The learned potential PET-MAD-S 1.6 cooled 6 melts of about 100 atoms (starting temperature 3700 to 4100 K) at 81 to 90 K/ps, with its pressure corrected to DFT's, to 45% of their starting temperature, and then to 300 K in a few ps. VASP, in r²SCAN+rVV10 without spin, then relaxed each glass's atoms and volume at 0 K. Springs kept the hot anions from pairing. So fast a quench leaves more disorder than a real glass has, and the composition may really crystallise or unmix.", "cell": "Number 1 of 6. One cell's values scatter about the glass's.", "atoms_in_the_cell": {"La": 26, "Mg": 12, "O": 57, "Si": 3}, "structure": {"method": "A learned potential's quench, last relaxed in r²SCAN+rVV10 by our DFT code.", "cubic_cell_side_angstrom": 11.399, "positions_angstrom": {"La": [[10.28, 11.21, 7.14], [7.74, 8.81, 0.35], [8.32, 4.49, 7.01], [2.21, 6.59, 3.38], [11.36, 11.34, 10.42], [5.42, 8.64, 3.69], [3.73, 0.59, 10.95], [4.79, 3.13, 8.13], [0.1, 8.92, 1.58], [2.67, 5.89, 7.33], [6.99, 0.18, 9.03], [0.69, 3.3, 9.14], [1.94, 9.38, 8.07], [6.73, 4.04, 3.16], [8.85, 7.14, 4.05], [3.08, 11.31, 3.13], [8.94, 1.39, 1.32], [5.81, 7.86, 8.44], [1.98, 1.49, 6.15], [0.96, 2.47, 1.31], [3.37, 4.32, 0.23], [9.64, 8.0, 8.99], [10.09, 5.13, 1.05], [3.51, 8.46, 0.0], [7.2, 5.19, 10.3], [10.98, 4.23, 4.34]], "Mg": [[3.14, 3.18, 3.57], [5.68, 6.52, 1.29], [11.12, 0.93, 3.7], [0.54, 9.41, 4.67], [8.66, 10.29, 3.51], [0.01, 6.75, 6.47], [5.57, 1.15, 5.0], [1.2, 6.23, 10.23], [6.25, 2.61, 0.29], [9.03, 2.61, 9.71], [7.54, 9.83, 6.21], [6.07, 0.09, 1.85]], "O": [[1.26, 5.53, 5.43], [9.86, 4.0, 8.64], [4.56, 4.53, 4.35], [4.41, 10.34, 1.31], [11.13, 6.49, 2.74], [5.23, 0.98, 7.01], [2.23, 4.48, 2.38], [1.15, 2.34, 4.03], [5.73, 9.78, 6.87], [7.31, 9.31, 9.48], [7.5, 9.07, 4.5], [7.11, 2.45, 5.0], [7.0, 7.5, 2.28], [0.68, 1.0, 8.15], [9.1, 0.79, 3.89], [2.53, 3.41, 7.4], [1.99, 2.05, 10.64], [7.12, 3.16, 8.65], [5.05, 5.23, 6.97], [9.07, 9.12, 7.09], [6.72, 5.9, 5.01], [10.24, 9.16, 3.58], [9.14, 0.68, 9.14], [0.1, 0.21, 1.83], [8.03, 0.34, 6.21], [0.62, 4.6, 11.23], [0.39, 11.28, 5.22], [9.65, 2.53, 5.76], [4.22, 7.01, 5.23], [9.97, 9.38, 11.25], [9.82, 5.88, 5.82], [0.45, 6.66, 8.44], [11.18, 9.74, 8.72], [4.35, 10.77, 8.85], [3.48, 7.81, 8.76], [1.05, 8.34, 6.18], [2.08, 10.24, 10.68], [7.84, 10.6, 1.81], [8.78, 4.98, 3.11], [8.13, 3.33, 11.4], [2.77, 5.12, 9.59], [10.34, 2.92, 2.39], [5.38, 11.02, 3.76], [4.76, 2.87, 10.39], [4.08, 7.24, 2.04], [8.84, 6.6, 11.12], [6.72, 1.97, 2.12], [5.71, 4.61, 0.99], [1.89, 9.15, 3.2], [6.3, 0.64, 11.16], [1.53, 7.42, 0.33], [10.56, 2.09, 10.98], [3.77, 1.71, 4.65], [5.73, 7.2, 10.83], [3.3, 1.81, 1.76], [7.64, 6.38, 8.36], [3.21, 10.72, 6.42]], "Si": [[8.47, 1.57, 5.2], [4.59, 10.89, 7.24], [5.15, 5.66, 5.37]]}}, "density": {"method": "The volume that VASP's r²SCAN+rVV10 gave after the learned potential's quench.", "known_error": "It was 4% from the measured density (root mean square) in 45 oxide glasses and dense films.", "g_per_cm3": 5.49}, "thermal_conductivity": {"method": "Calculated by the harmonic theory of Allen and Feldman, in r²SCAN+rVV10 without spin, by our plane-wave PAW DFT code. That relaxed the cell's atoms again at its volume, to 0.003 eV/Å, and found its force constants by perturbation theory, at 500 eV and Γ. They were interpolated to 4×4×4 wavevectors, with the long-ranged forces of the Born charges. A mode's diffusivity sums its couplings to the others by the heat flux, and we gave that sum's delta function a Gaussian's standard deviation of 0.95 meV, which is four spacings of the lower half of the modes. The modes have Bose–Einstein statistics, and the structure is frozen at every temperature. Anharmonicity, the long free paths of sound waves, any electrons' heat and a film's interfaces are left out.", "known_error": "It usually reads low, and it failed its check on films. For about 55 bulk oxide glasses at room temperature, it gave a median 0.8 of the measured value, and 0.65 to 1.1 for eight in ten. About a quarter of those were measured as diffusivities, which we multiplied by our own heat capacities. For 19 oxide and nitride films the median was 0.8 too, but that range was 0.5 to 1.6, and it predicted the changes between one laboratory's films no better than assuming none. In–Zn and In–Ga–Zn oxides read 0.45 to 0.75, and no oxide of Hf or Zr could be checked. Other temperatures are nearly unchecked, and the cold values can be much lower still, as Si₃N₄'s was at 100 K.", "cautions": ["Some of these results are doubtful; see the notes after them."], "at_300_k_w_per_m_k": 0.791, "along_x_y_and_z_at_300_k_w_per_m_k": [0.844, 0.773, 0.754], "by_temperature_w_per_m_k": {"100 K": 0.438, "150 K": 0.584, "200 K": 0.682, "250 K": 0.747, "300 K": 0.791, "400 K": 0.842, "500 K": 0.869, "600 K": 0.885}, "notes_on_the_results": {"cautions": ["In this cell, some interpolated modes away from Γ are imaginary, and are left out.", "In this cell, halving or doubling the Gaussian changes the value at 100 K by 11%."]}}, "dielectric_response": {"method": "Perturbation theory in r²SCAN+rVV10 by our DFT code, on a shifted 2×2×2 mesh, with the ions' part from the harmonic modes at Γ. One soft mode can dominate that part in a cell.", "known_error": "These weren't themselves checked against measurements. In 356 oxide cells both constants were a median 2% above those of a method in VASP, whose static constant erred by about 25% against measured oxides. That one was 1.6 to 1.8 times too high for five of nine films with much La or Zr, and only 0.4 to 0.6 of the four highest measured constants, those of Nb₂O₅, SrTa₂O₆, LaLuO₃ and a bismuth borate.", "electronic_dielectric_constant": 3.94, "static_dielectric_constant": 26.0, "mean_born_charges_e": {"La": 4.0, "Mg": 1.97, "O": -2.4, "Si": 3.07}}, "run_times": ["r²SCAN+rVV10 relaxation, perturbation theory with a field and Allen–Feldman sums in our DFT code (98 atoms): 555 s on 16 vCPUs (AMD EPYC)."]}